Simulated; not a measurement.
{"formula": "Mg2Rh5GeB2", "space_group": "P4/mbm", "property": "barrier to an atom's migration", "of": {"atom": "B", "mechanism": "vacancy", "path": "the easiest"}, "method": {"name": "r²SCAN in a supercell, on paths from nudged elastic bands in the learned potential PET-MAD", "program": "The DFT code, with UPET 0.3.1 and ASE 3.30 for the paths", "known_error": ""}, "notes": ["The barrier is the least energy, above the lowest form of one isolated vacancy, at which the hops that were found join into an endless path. The energy to make the vacancy, its binding to other defects, and zero-point motion are left out.", "The supercell has 60 atoms and repeats every 8.7 Å, with the crystal's lattice held. The vacancy is neutral, since the crystal is a metal.", "The potential's own figures and the size corrections come from structures that the learned potential PET-MAD relaxed and DFT didn't. The potential was trained on r²SCAN.", "Each energy has its own size correction, for the strain between the defect and its periodic copies, which the potential finds in a cell of 240 atoms.", "The search follows a limited number of forms and hops, and can miss a lower path.", "Fixed settings of the search for hops, unless a run says otherwise: BFGS relaxes the defect's forms to 0.015 eV/Å or for 150 steps, whichever comes first. Each hop is first relaxed halfway along, in up to 5 of the roomiest ways past the atoms in between. Only hops that may bear on a barrier, and a few more, get a band, by one of those ways. Another way gets one only if its middle lies below that band's top, so a lower way can be missed. A band starts with 5 to 9 images between its ends, and has springs of 1 eV/Å² and the improved tangent. FIRE moves it to 0.3 eV/Å or for 25 steps, and then, with its top image climbing and looser limits for the others, to 0.04 eV/Å or for 80 steps. A band that passes a resting place is split there. A top image that hasn't settled is then moved on its own, by BFGS. A hop is given up if its ends relax to other places, if over 0.12 eV/Å is left on its top image, or if an atom jumps over 2.2 Å between images. In a larger cell BFGS relaxes each form and saddle to 0.01 eV/Å or for 110 steps, with a saddle kept from moving along its unstable mode, or along its band if none is found. It counts as lost there if its fastest atom's distance to one of its 4 nearest neighbours changes by over 0.3 Å. Any band still running 120 minutes into the search is stopped, and so is any relaxation at 180 minutes.", "Fixed settings of the denser bands in PET-MAD: up to 12 hops that still have no saddle, and may decide the easiest path or the barrier that was asked for, get such bands from two starts, and keep the lower. Those have 7 to 35 images between their ends, whatever number the run has set, and springs of 5 eV/Å². FIRE moves them whole for up to 250 steps, and only then do their top images climb, by BFGS. They are given up 220 minutes into the search, and in this potential the search's other two limits on time are 180 minutes longer than usual.", "Fixed settings of DFT's correction of a hop: it takes up to 10 quasi-Newton steps, which start from the potential's force constants and move no atom over 0.2 Å. They end once the next is predicted to change the energy by under 0.02 eV, or 0.06 after the last that is allowed, and that change is added. A saddle whose first forces reach 0.15 eV/Å (rms) is also tested by a step off it, if any step is left."], "structure": {"cell": {"a": 9.331, "c": 2.909}, "sites": [["Mg", "4g", 0.1746, 0.6746, 0], ["Rh", "2c", 0, 0.5, 0.5], ["Rh", "8j", 0.0726, 0.2131, 0.5], ["Ge", "2a", 0, 0, 0], ["B", "4g", 0.375, 0.875, 0]], "relaxed_in": "r²SCAN", "starting_structure": "a measured one from the Crystallography Open Database"}, "values": {"barrier_eV": 2.34, "path_crosses_the_crystal": "along c", "hops_calculated_in_DFT": [{"between": "two B sites", "length_Å": 2.91, "direction": "along c", "saddle_above_the_lowest_form_eV": 2.34}], "neighbours_of_the_moving_atom": {"at_the_limiting_saddle": "3 Rh at 1.86 to 2.02 Å and 2 Mg at 2.57 Å", "nearest_other_atom_there": "Rh at 3.29 Å", "nearest_Rh_there_had_they_not_moved": "1.46 to 2.01 Å", "nearest_Rh_when_it_is_on_its_lattice_site": "6 at 2.15 to 2.20 Å"}, "size_correction_in_the_barrier_eV": -0.05, "by_the_learned_potential_alone": {"barrier_eV": 2.39, "energies_along_the_limiting_hop_without_size_correction_eV": [0.0, 0.81, 2.06, 2.44, 1.99, 0.73, 0.0], "limiting_hop_bows_by_Å": 0.4}}, "ground_state": {"method": "r²SCAN", "program": "dft", "energy_above_hull_meV_per_atom": 0, "magnetic_order": "none"}, "notes_on_the_results": {"notes": ["For the vacancy, DFT's energy is that of a structure which the potential relaxed and DFT didn't, since DFT's forces on it were already small.", "On the potential's vacancy and saddle, r²SCAN found forces of 0.08 eV/Å (rms). Relaxing the saddle in r²SCAN moved atoms by up to 0.03 Å. That took 1 step for the saddle.", "Of 5 candidate hops, the potential has a finished band for 4. The search dropped 1 of the 5 beforehand, for lying over about 5 eV halfway or for sliding to another resting place. With no correction for the cell's size, it has the limiting hop's top at 2.44 eV. The lowest hops that this calculation left to the potential are one of 5.22 Å along ⟨210⟩, with its top at 3.44 eV; one of 3.30 Å along ⟨110⟩, at 3.50 eV; one of 5.97 Å, at 3.67 eV.", "Joining hops into one network in all three directions takes 3.56 eV, by a calculation that rests partly on structures which only the potential relaxed.", "In the supercell the potential has 2.44 eV for the saddle that limits its own easiest path, and on the same structures, with no atom moved, a second potential, PET-OMat, has 2.64 eV."]}, "run_times": {"this_property": ["The learned potential PET-MAD, relaxations and nudged elastic bands for a vacancy's hops, then single points of the smaller cell in PET-OMat (59 atoms, at least 4 paths, minima and saddles relaxed again with 239 atoms): 21 min on 16 vCPUs (AMD EPYC).", "The learned potential PET-MAD, finite-difference Hessian to precondition DFT's steps, 2 runs (59 atoms): 83 to 86 s each on 4 vCPUs (AMD EPYC).", "r²SCAN single point, 2 runs (59 atoms, 5×5×5 k-mesh): 66 s to 1.8 min each on 16 vCPUs (AMD EPYC).", "r²SCAN single point (59 atoms, 5×5×5 k-mesh): 67 s on 16 vCPUs (AMD EPYC).", "Together these used 7.0 vCPU-hours."]}}